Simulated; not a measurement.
{"formula": "C14H20O4", "space_group": "P-1", "property": "electric field gradients and quadrupole couplings", "method": {"name": "r²SCAN+rVV10", "program": "dft", "known_error": "In our tests on 74 crystals, 83 quadrupole couplings of various elements lay typically 10% from the measured ones, and within 25% four times in five, though small ones can be far off."}, "notes": ["The gradients are for atoms at rest. Vzz is the tensor's principal value of largest size. A coupling is the size of eQVzz/h, for the isotope's tabulated quadrupole moment Q (Stone, IAEA, INDC(NDS)-0833, 2021). A site's number counts its element's sites in the structure's order.", "Our tests had no ²H. Where water or a CH₃, NH₃ or NH₄ group turns, a measured coupling is an average, and can be far smaller.", "The remaining notes are on the crystal's structure and ground state.", "In a crystal of molecules, the gap in r²SCAN+rVV10 was typically 35 to 45% narrower than by G₀W₀ in our tests."], "caution": "Some of these results are doubtful; see the notes after them.", "structure": {"cell": {"a": 6.252, "b": 6.316, "c": 16.377, "alpha": 92.85, "beta": 96.32, "gamma": 118.29}, "sites": [["C", "2i", 0.005, 0.0577, 0.3699], ["C", "2i", 0.033, 0.9515, 0.7246], ["C", "2i", 0.0959, 0.2962, 0.1135], ["C", "2i", 0.1018, 0.8854, 0.3955], ["C", "2i", 0.1641, 0.1035, 0.1462], ["C", "2i", 0.1904, 0.3164, 0.4076], ["C", "2i", 0.2119, 0.1239, 0.2425], ["C", "2i", 0.3071, 0.9496, 0.2697], ["C", "2i", 0.3385, 0.4981, 0.096], ["C", "2i", 0.3462, 0.9609, 0.3641], ["C", "2i", 0.3996, 0.3817, 0.282], ["C", "2i", 0.4012, 0.1701, 0.1097], ["C", "2i", 0.4358, 0.3914, 0.3766], ["C", "2i", 0.4676, 0.7808, 0.5978], ["H", "2i", 0.0052, 0.1696, 0.9397], ["H", "2i", 0.032, 0.3006, 0.6305], ["H", "2i", 0.0194, 0.3627, 0.1588], ["H", "2i", 0.1058, 0.8302, 0.7421], ["H", "2i", 0.1212, 0.4408, 0.3906], ["H", "2i", 0.1261, 0.8893, 0.463], ["H", "2i", 0.168, 0.1337, 0.7532], ["H", "2i", 0.1713, 0.9972, 0.6083], ["H", "2i", 0.1728, 0.766, 0.2418], ["H", "2i", 0.238, 0.8711, 0.9466], ["H", "2i", 0.2164, 0.3278, 0.4752], ["H", "2i", 0.3161, 0.5718, 0.0392], ["H", "2i", 0.2903, 0.7257, 0.6188], ["H", "2i", 0.3366, 0.5105, 0.2649], ["H", "2i", 0.4356, 0.6449, 0.146], ["H", "2i", 0.4159, 0.837, 0.3815], ["H", "2i", 0.4368, 0.7719, 0.5301], ["H", "2i", 0.4236, 0.5609, 0.7402], ["H", "2i", 0.4313, 0.423, 0.5969], ["H", "2i", 0.4792, 0.9952, 0.2464], ["O", "2i", 0.0139, 0.1356, 0.8815], ["O", "2i", 0.0715, 0.7974, 0.961], ["O", "2i", 0.4935, 0.3879, 0.0842], ["O", "2i", 0.5018, 0.9557, 0.8981]], "relaxed_in": "r²SCAN+rVV10", "starting_structure": "a measured one from the Crystallography Open Database"}, "values": {"sites": {"C1": {"Vzz_1e21_V_per_m2": -0.27, "asymmetry": 0.36}, "C2": {"Vzz_1e21_V_per_m2": -0.58, "asymmetry": 0.63}, "C3": {"Vzz_1e21_V_per_m2": 3.23, "asymmetry": 0.28}, "C4": {"Vzz_1e21_V_per_m2": 0.21, "asymmetry": 0.98}, "C5": {"Vzz_1e21_V_per_m2": 2.43, "asymmetry": 0.4}, "C6": {"Vzz_1e21_V_per_m2": -0.3, "asymmetry": 0.41}, "C7": {"Vzz_1e21_V_per_m2": 0.78, "asymmetry": 0.27}, "C8": {"Vzz_1e21_V_per_m2": -0.59, "asymmetry": 0.82}, "C9": {"Vzz_1e21_V_per_m2": 5.22, "asymmetry": 0.22}, "C10": {"Vzz_1e21_V_per_m2": -0.2, "asymmetry": 0.35}, "C11": {"Vzz_1e21_V_per_m2": -0.3, "asymmetry": 0.81}, "C12": {"Vzz_1e21_V_per_m2": 3.75, "asymmetry": 0.98}, "C13": {"Vzz_1e21_V_per_m2": 0.27, "asymmetry": 0.93}, "C14": {"Vzz_1e21_V_per_m2": -0.26, "asymmetry": 0.56}, "H1": {"Vzz_1e21_V_per_m2": 3.42, "asymmetry": 0.18, "isotope": "2H", "quadrupole_coupling_size_MHz": 0.237, "highest_NQR_line_MHz": 0.188}, "H2": {"Vzz_1e21_V_per_m2": 2.73, "asymmetry": 0.01, "isotope": "2H", "quadrupole_coupling_size_MHz": 0.189, "highest_NQR_line_MHz": 0.142}, "H3": {"Vzz_1e21_V_per_m2": 2.69, "asymmetry": 0.07, "isotope": "2H", "quadrupole_coupling_size_MHz": 0.186, "highest_NQR_line_MHz": 0.143}, "H4": {"Vzz_1e21_V_per_m2": 2.73, "asymmetry": 0.03, "isotope": "2H", "quadrupole_coupling_size_MHz": 0.189, "highest_NQR_line_MHz": 0.143}, "H5": {"Vzz_1e21_V_per_m2": 2.74, "asymmetry": 0.02, "isotope": "2H", "quadrupole_coupling_size_MHz": 0.189, "highest_NQR_line_MHz": 0.143}, "H6": {"Vzz_1e21_V_per_m2": 2.73, "asymmetry": 0.01, "isotope": "2H", "quadrupole_coupling_size_MHz": 0.188, "highest_NQR_line_MHz": 0.142}, "H7": {"Vzz_1e21_V_per_m2": 2.74, "asymmetry": 0.0, "isotope": "2H", "quadrupole_coupling_size_MHz": 0.19, "highest_NQR_line_MHz": 0.142}, "H8": {"Vzz_1e21_V_per_m2": 2.73, "asymmetry": 0.0, "isotope": "2H", "quadrupole_coupling_size_MHz": 0.188, "highest_NQR_line_MHz": 0.141}, "H9": {"Vzz_1e21_V_per_m2": 2.74, "asymmetry": 0.01, "isotope": "2H", "quadrupole_coupling_size_MHz": 0.189, "highest_NQR_line_MHz": 0.142}, "H10": {"Vzz_1e21_V_per_m2": 3.34, "asymmetry": 0.17, "isotope": "2H", "quadrupole_coupling_size_MHz": 0.231, "highest_NQR_line_MHz": 0.183}, "H11": {"Vzz_1e21_V_per_m2": 2.75, "asymmetry": 0.01, "isotope": "2H", "quadrupole_coupling_size_MHz": 0.19, "highest_NQR_line_MHz": 0.143}, "H12": {"Vzz_1e21_V_per_m2": 2.7, "asymmetry": 0.06, "isotope": "2H", "quadrupole_coupling_size_MHz": 0.187, "highest_NQR_line_MHz": 0.143}, "H13": {"Vzz_1e21_V_per_m2": 2.75, "asymmetry": 0.02, "isotope": "2H", "quadrupole_coupling_size_MHz": 0.19, "highest_NQR_line_MHz": 0.143}, "H14": {"Vzz_1e21_V_per_m2": 2.73, "asymmetry": 0.02, "isotope": "2H", "quadrupole_coupling_size_MHz": 0.188, "highest_NQR_line_MHz": 0.142}, "H15": {"Vzz_1e21_V_per_m2": 2.76, "asymmetry": 0.07, "isotope": "2H", "quadrupole_coupling_size_MHz": 0.191, "highest_NQR_line_MHz": 0.146}, "H16": {"Vzz_1e21_V_per_m2": 2.72, "asymmetry": 0.0, "isotope": "2H", "quadrupole_coupling_size_MHz": 0.188, "highest_NQR_line_MHz": 0.141}, "H17": {"Vzz_1e21_V_per_m2": 2.72, "asymmetry": 0.01, "isotope": "2H", "quadrupole_coupling_size_MHz": 0.188, "highest_NQR_line_MHz": 0.141}, "H18": {"Vzz_1e21_V_per_m2": 2.67, "asymmetry": 0.02, "isotope": "2H", "quadrupole_coupling_size_MHz": 0.184, "highest_NQR_line_MHz": 0.139}, "H19": {"Vzz_1e21_V_per_m2": 2.72, "asymmetry": 0.0, "isotope": "2H", "quadrupole_coupling_size_MHz": 0.188, "highest_NQR_line_MHz": 0.141}, "H20": {"Vzz_1e21_V_per_m2": 2.73, "asymmetry": 0.03, "isotope": "2H", "quadrupole_coupling_size_MHz": 0.189, "highest_NQR_line_MHz": 0.143}, "O1": {"Vzz_1e21_V_per_m2": 16.7, "asymmetry": 0.96, "Vzz_axis": "at 50° to the line to its nearest atom, an H", "isotope": "17O", "quadrupole_coupling_size_MHz": 10.3, "highest_NQR_line_MHz": 2.75}, "O2": {"Vzz_1e21_V_per_m2": -16.7, "asymmetry": 0.9, "Vzz_axis": "along b", "isotope": "17O", "quadrupole_coupling_size_MHz": 10.3, "highest_NQR_line_MHz": 2.78}, "O3": {"Vzz_1e21_V_per_m2": 13.9, "asymmetry": 0.35, "Vzz_axis": "at 35° to its shortest bond (to C)", "isotope": "17O", "quadrupole_coupling_size_MHz": 8.61, "highest_NQR_line_MHz": 2.52}, "O4": {"Vzz_1e21_V_per_m2": -13.7, "asymmetry": 0.18, "Vzz_axis": "at 88° to its shortest bond (to C)", "isotope": "17O", "quadrupole_coupling_size_MHz": 8.47, "highest_NQR_line_MHz": 2.52}}}, "ground_state": {"method": "r²SCAN+rVV10", "program": "dft", "energy_above_hull_meV_per_atom": 126, "magnetic_order": "none"}, "notes_on_the_results": {"notes": ["By Löwdin's projections, O1's p orbital along the axis of Vzz holds 1.31 electrons, and the two across it 1.79 each on average; O2's p orbital along the axis of Vzz holds 1.92 electrons, and the two across it 1.49 each on average; O3's p orbital along the axis of Vzz holds 1.28 electrons, and the two across it 1.69 each on average. These counts move charge from anions to cations, so they compare only between sites with like neighbours, and to about 0.03 electron. In our tests such counts followed large changes of a gradient, but not always those of about 10%.", "Where the asymmetry is near 1, Vzz's sign and axis say little."]}, "run_times": {"this_property": ["r²SCAN+rVV10 single point with electric field gradients (76 atoms, 72 k-points): 26 s on 16 vCPUs (AMD EPYC).", "r²SCAN+rVV10 single point (76 atoms, 72 k-points): 38 s on 16 vCPUs (AMD EPYC).", "Together these used 17 vCPU-minutes."]}}